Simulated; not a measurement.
{"formula": "Hf3NbB4", "space_group": "Amm2", "property": "orbital make-up of the electronic states", "method": {"name": "r²SCAN, with Löwdin's projections of the states", "program": "our DFT code", "known_error": "In our tests on 61 crystals, our DFT code and VASP agreed within 0.05 eV on a centre and 1 point on a share nine times in ten, but another choice of orbitals often changes a share by 10 to 60% of itself, and typically moves a centre by 0.1 eV, or by 0.3 for an early metal's d and 0.7 for a metal's p."}, "notes": ["Our DFT code projects the states on free atoms' orbitals, made orthogonal by Löwdin's method, and our own script averages over energy, so counts and shares are approximate.", "A shell's centre is the mean energy of the middle 80% of its filled states, over all its element's atoms, and its marks are the means around their 10% and 90% points. Its count includes its share of the bonds, so a formally empty shell has one too.", "Energies are from the Fermi level, and states are counted down to −17 eV. A shell may have gaps between its marks, so its centre is a mean and needn't be a level. Weight in a distant band can pull a mark far out, and the centre too.", "Densities of states are of both spins, and are converged to about 5%, except beside narrow peaks and in dips. Those at the Fermi level are averaged over about 0.1 eV, so beside a steep edge they take in its tail.", "The rest of the states lies in shells that aren't named, such as most elements' outer s, or in no orbital, as between the atoms. Most metals' empty p shells aren't projected on, so their neighbours' counts and shares take in part of that weight.", "These states are calculated without spin–orbit coupling, which would split Hf 5d."], "values": {"filled_shells": {"Hf 5d": {"electrons_per_atom": 2.9, "centre_eV": -2.43, "lower_mark_eV": -7.0, "upper_mark_eV": -0.4}, "Nb 4d": {"electrons_per_atom": 4.1, "centre_eV": -2.36, "lower_mark_eV": -6.2, "upper_mark_eV": -0.6}, "B 2p": {"electrons_per_atom": 2.5, "centre_eV": -3.54, "lower_mark_eV": -7.6, "upper_mark_eV": -1.3}}, "states_at_the_fermi_level_per_eV_per_atom": 0.38, "mean_states_per_eV_per_atom_in_ranges_from_the_fermi_level": {"−1.5 to 0 eV": 0.5, "−0.3 to 0 eV": 0.42, "0 to 0.3 eV": 0.38, "0 to 1.5 eV": 0.26}, "shares_at_the_fermi_level_percent": {"Hf 5d": 65, "Nb 4d": 19, "B 2p": 12, "the rest": 5}, "states_at_the_fermi_level_per_eV_per_atom_of_its_element": {"Hf 5d": 0.65, "Nb 4d": 0.58, "B 2p": 0.087}}, "structure": {"cell": {"a": 6.392, "b": 3.447, "c": 9.075}, "sites": [["Hf", "2a", 0, 0, 0], ["Hf", "4c", 0.252, 0, 0.2884], ["Nb", "2b", 0.5, 0, 0.0031], ["B", "2a", 0, 0, 0.6981], ["B", "2b", 0.5, 0, 0.6952], ["B", "4c", 0.2529, 0, 0.5853]], "relaxed_in": "r²SCAN", "starting_structure": "a calculated one, made by putting other elements into a structure from the Materials Project or the Crystallography Open Database and relaxing it with the learned potential PET-OMat"}, "ground_state": {"method": "r²SCAN", "program": "our DFT code", "energy_above_hull_meV_per_atom": 23, "magnetic_order": "none"}, "notes_on_the_results": {"notes": ["Within 1.5 eV of the Fermi level the density of states, per eV and atom and averaged over about 0.1 eV, is highest (0.76) at −0.70 eV. Within 1.5 eV of the Fermi level it is lowest (0.12) at +1.25 eV."]}, "run_times": {"this_property": ["Our DFT code, r²SCAN single point with density of states (8 atoms, 726 k-points, 4,400-point k-mesh for the density of states): 51 s on 16 vCPUs (AMD EPYC)."]}}